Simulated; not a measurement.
{"formula": "C12H20Si2", "space_group": "C222_1", "property": "electric field gradients and quadrupole couplings", "method": {"name": "r²SCAN+rVV10", "program": "dft", "known_error": "In our tests on 74 crystals, 83 quadrupole couplings of various elements lay typically 10% from the measured ones, and within 25% four times in five, though small ones can be far off."}, "notes": ["The gradients are for atoms at rest. Vzz is the tensor's principal value of largest size. A coupling is the size of eQVzz/h, for the isotope's tabulated quadrupole moment Q (Stone, IAEA, INDC(NDS)-0833, 2021). A site's number counts its element's sites in the structure's order.", "Our tests had no ²H. Where water or a CH₃, NH₃ or NH₄ group turns, a measured coupling is an average, and can be far smaller.", "The remaining notes are on the crystal's structure and ground state.", "In a crystal of molecules, the gap in r²SCAN+rVV10 was typically 35 to 45% narrower than by G₀W₀ in our tests."], "caution": "Some of these results are doubtful; see the notes after them.", "structure": {"cell": {"a": 9.882, "b": 10.359, "c": 12.468}, "sites": [["Si", "8c", 0.028, 0.2048, 0.1582], ["C", "8c", 0.0299, 0.2671, 0.8075], ["C", "8c", 0.0787, 0.3723, 0.1166], ["C", "8c", 0.0994, 0.1472, 0.832], ["C", "8c", 0.1189, 0.1482, 0.4241], ["C", "8c", 0.1419, 0.0394, 0.848], ["C", "8c", 0.1796, 0.0933, 0.1337], ["H", "8c", -0.0073, 0.438, 0.1257], ["H", "8c", 0.0526, 0.2802, 0.6347], ["H", "8c", 0.0961, 0.3511, 0.8169], ["H", "8c", 0.0893, 0.1306, 0.5072], ["H", "8c", 0.1114, 0.3759, 0.0328], ["H", "8c", 0.1605, 0.0582, 0.3926], ["H", "8c", 0.1619, 0.4081, 0.1663], ["H", "8c", 0.1986, 0.2214, 0.4226], ["H", "8c", 0.2143, 0.1082, 0.0511], ["H", "8c", 0.2618, 0.1227, 0.1874]], "relaxed_in": "r²SCAN+rVV10", "starting_structure": "a measured one from the Crystallography Open Database"}, "values": {"sites": {"Si": {"Vzz_1e21_V_per_m2": 2.15, "asymmetry": 0.22}, "C1": {"Vzz_1e21_V_per_m2": 1.18, "asymmetry": 0.83}, "C2": {"Vzz_1e21_V_per_m2": -0.97, "asymmetry": 0.15}, "C3": {"Vzz_1e21_V_per_m2": -1.82, "asymmetry": 0.44}, "C4": {"Vzz_1e21_V_per_m2": -0.83, "asymmetry": 0.1}, "C5": {"Vzz_1e21_V_per_m2": -2.37, "asymmetry": 0.16}, "C6": {"Vzz_1e21_V_per_m2": 1.48, "asymmetry": 0.9}, "H1": {"Vzz_1e21_V_per_m2": 2.85, "asymmetry": 0.03, "Vzz_axis": "towards a neighbouring C", "isotope": "2H", "quadrupole_coupling_size_MHz": 0.197, "highest_NQR_line_MHz": 0.149}, "H2": {"Vzz_1e21_V_per_m2": 2.7, "asymmetry": 0.04, "Vzz_axis": "towards a neighbouring C", "isotope": "2H", "quadrupole_coupling_size_MHz": 0.186, "highest_NQR_line_MHz": 0.142}, "H3": {"Vzz_1e21_V_per_m2": 2.7, "asymmetry": 0.02, "Vzz_axis": "towards a neighbouring C", "isotope": "2H", "quadrupole_coupling_size_MHz": 0.187, "highest_NQR_line_MHz": 0.141}, "H4": {"Vzz_1e21_V_per_m2": 2.85, "asymmetry": 0.03, "Vzz_axis": "towards a neighbouring C", "isotope": "2H", "quadrupole_coupling_size_MHz": 0.197, "highest_NQR_line_MHz": 0.149}, "H5": {"Vzz_1e21_V_per_m2": 2.85, "asymmetry": 0.03, "Vzz_axis": "towards a neighbouring C", "isotope": "2H", "quadrupole_coupling_size_MHz": 0.197, "highest_NQR_line_MHz": 0.149}, "H6": {"Vzz_1e21_V_per_m2": 2.86, "asymmetry": 0.03, "Vzz_axis": "towards a neighbouring C", "isotope": "2H", "quadrupole_coupling_size_MHz": 0.198, "highest_NQR_line_MHz": 0.15}, "H7": {"Vzz_1e21_V_per_m2": 2.82, "asymmetry": 0.03, "Vzz_axis": "towards a neighbouring C", "isotope": "2H", "quadrupole_coupling_size_MHz": 0.195, "highest_NQR_line_MHz": 0.147}, "H8": {"Vzz_1e21_V_per_m2": 2.81, "asymmetry": 0.03, "Vzz_axis": "towards a neighbouring C", "isotope": "2H", "quadrupole_coupling_size_MHz": 0.194, "highest_NQR_line_MHz": 0.147}, "H9": {"Vzz_1e21_V_per_m2": 2.71, "asymmetry": 0.06, "Vzz_axis": "towards a neighbouring C", "isotope": "2H", "quadrupole_coupling_size_MHz": 0.188, "highest_NQR_line_MHz": 0.143}, "H10": {"Vzz_1e21_V_per_m2": 2.83, "asymmetry": 0.05, "Vzz_axis": "towards a neighbouring C", "isotope": "2H", "quadrupole_coupling_size_MHz": 0.195, "highest_NQR_line_MHz": 0.149}}}, "ground_state": {"method": "r²SCAN+rVV10", "program": "dft", "energy_above_hull_meV_per_atom": 202, "magnetic_order": "none"}, "notes_on_the_results": {"notes": ["Where the asymmetry is near 1, Vzz's sign and axis say little.", "The remaining notes are on the crystal's structure and ground state.", "Its volume ends 8% smaller than in the measured structure from which it began. The calculation leaves out thermal and zero-point expansion."]}, "run_times": {"this_property": ["r²SCAN+rVV10 single point with electric field gradients (68 atoms, 72 k-points): 21 s on 16 vCPUs (AMD EPYC)."]}}